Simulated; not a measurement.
{"reaction": "ZrCl3(O2CH) → ZrCl3 + O2CH", "what": "Loss of O2CH from trichloro(formato)zirconium as a radical, in the gas", "ligands": {"O2CH": "formato"}, "about": "Each species is calculated as one uncharged molecule in vacuum, in its lowest form found, whatever its form in a real solid, liquid or vapour. Molecules are chosen to fill series, and some have never been made.", "series": ["Loss of O2CH from MCl3(O2CH) as a radical, in the gas", "Loss of X from ZrCl3X as a radical, in the gas"], "method": {"program": "The DFT code, in Gaussian basis sets, with all electrons and scalar relativity (X2C).", "structures": "Shapes, conformers and spins were searched with the learned potential OrbMol-v2. The lowest few of each spin were then relaxed in PBE0-D3(BJ), which also gave the harmonic vibrations. That used x2c-TZVPPall on C and H, and the energies' basis on other atoms.", "energies": "Single points on those structures, each with a search for lower electronic states, in x2c-TZVPPall (quadruple zeta from K on) with added diffuse functions, and with no counterpoise correction. Open shells are unrestricted, and so is a singlet where that lowers it. Each species has the spin that is lowest in ωB97M-V, which is the main method. ωB97M(2) is a double hybrid. Its second-order term can fail badly for a partly filled d shell, above all in the first row.", "CCSD(T)": "On restricted Hartree–Fock orbitals, in x2c-TZVPPall, plus MP2's change on going to x2c-QZVPPall with added diffuse functions. Hf to Hg instead have cc-pwCVTZ-PP and cc-pwCVQZ-PP, with core potentials. The valence is correlated, with any shells just under it, and the rest is frozen. It isn't extrapolated to a complete basis. Where CCSD(T)'s reference wasn't Hartree–Fock's lowest determinant, both runs of MP2 kept that reference, by maximum overlap. ", "thermal_terms": "An ideal gas at 1 bar, of rigid rotors with PBE0-D3(BJ)'s unscaled harmonic vibrations. The entropy of modes under about 100 cm⁻¹ is damped by Grimme's formula. Only one conformer counts, so entropies and free energies of floppy molecules are rough. All the methods share these terms, and the spin–orbit shift.", "charges_and_bond_orders": "Intrinsic charges and spin populations come from the DFT code's own form of intrinsic atomic orbitals, and bond orders are Wiberg–Mayer indices in similar orbitals.", "spin_orbit_coupling": "Its shift is that of self-consistent two-component PBE0, in a triple-zeta basis with spin–orbit core potentials on heavy atoms. A light degenerate radical has its first-order lowering instead, and a free F, Cl or Br atom has its hydride's shift plus that lowering (an atom's from the DFT code's built-in PBE atom)."}, "check_against_measurements": "This reaction counts as unchecked, as the check had too few cases like it. On 30 measured transition metals' bond enthalpies (nearly all to F, Cl or methyl, and none of them to Zr or Hf), ωB97M-V is off by a mean of 18 kJ/mol (4.8%), and passes the marks that were set beforehand.", "check_of_the_search": "Of 139 random reactions that were searched again, with 2.5 times the effort and other random starts, 0 of 263 species and 2 of 32 saddles came out over 4 kJ/mol lower. The largest fall in a barrier was 41 kJ/mol (13%). The reaction enthalpies moved by a mean of 0.1 kJ/mol (0.04%). That leaves out 1 whose repeat hadn't ended.", "doubts": ["Some of these results are doubtful; see the notes after them."], "products_less_reactants": {"enthalpy_at_298_K_kJ_per_mol": {"ωB97M-V": 510.8, "PBE0-D3(BJ)": 484.5, "r²SCAN-D4": 473.4, "ωB97M(2)": 511.7, "CCSD(T)": 517.1}, "agreement": "The 5 values agree on its sign. They span 44 kJ/mol, or 9% of ωB97M-V's.", "its_parts_kJ_per_mol": {"ωB97M-V electronic energy": 529.2, "spin–orbit shift": -0.2, "PBE0-D3(BJ) zero-point energy": -20.2, "heating to 298 K": 1.9}, "PBE0-D3(BJ)_entropy_at_298_K_J_per_mol_K": 171, "ωB97M-V_Gibbs_energy_at_1_bar_kJ_per_mol": {"298 K": 460, "500 K": 424, "700 K": 389}, "D3(BJ)_dispersion's_part_of_PBE0's_value_kJ_per_mol": 10.2}, "the_broken_bond_in_PBE0-D3(BJ)": {"ligand": "O2CH", "binds": "by 2 of its 2 possible donor atoms", "distances_Å": {"Zr–O": [2.172, 2.229]}, "sum_of_those_bonds'_orders": 0.85, "ligand's_intrinsic_charge_e": -0.44, "ligand's_Bader_charge_e": -0.68, "electronic_energy_to_part_the_unrelaxed_fragments_kJ_per_mol": 550, "their_relaxation_afterwards_kJ_per_mol": {"the rest": -35, "the ligand": -12}}, "ceilings_on_the_rate": {"method": "A rough ceiling, as no path was searched: the equilibrium constant, times the rate at which the two products would rejoin if every collision of hard spheres 5 Å across did so, and at most kT/h. A barrier to rejoining, a change of spin or the need to line up makes the real rate lower, perhaps by powers of ten. It's the forward rate alone, in the high-pressure limit, so a small molecule at a reactor's pressure can be far slower, and a surface far faster. The rates aren't checked against measurements, and an error of 10 kJ/mol changes one 8-fold at 300 °C. The methods share their entropies, whose error can be tenfold too, and isn't in the spread.", "200 °C": {"log10_of_the_rate_per_s": {"ωB97M-V": -37.5, "PBE0-D3(BJ)": -34.7, "r²SCAN-D4": -33.4, "ωB97M(2)": -37.6, "CCSD(T)": -38.2}, "spread_across_methods_in_powers_of_ten": 4.8, "in_ωB97M-V": {"set_by": "the products' parting", "ΔH_kJ_per_mol": 510, "log10_of_the_prefactor_of_exp(−ΔH/RT)_per_s": 18.7}}, "300 °C": {"log10_of_the_rate_per_s": {"ωB97M-V": -27.7, "PBE0-D3(BJ)": -25.3, "r²SCAN-D4": -24.3, "ωB97M(2)": -27.8, "CCSD(T)": -28.3}, "spread_across_methods_in_powers_of_ten": 4.0, "in_ωB97M-V": {"set_by": "the products' parting", "ΔH_kJ_per_mol": 509, "log10_of_the_prefactor_of_exp(−ΔH/RT)_per_s": 18.7}}, "400 °C": {"log10_of_the_rate_per_s": {"ωB97M-V": -20.8, "PBE0-D3(BJ)": -18.8, "r²SCAN-D4": -17.9, "ωB97M(2)": -20.9, "CCSD(T)": -21.3}, "spread_across_methods_in_powers_of_ten": 3.4, "in_ωB97M-V": {"set_by": "the products' parting", "ΔH_kJ_per_mol": 508, "log10_of_the_prefactor_of_exp(−ΔH/RT)_per_s": 18.6}}}, "species": [{"species": "ZrCl3(O2CH)", "name": "trichloro(formato)zirconium", "formula": "CHCl3O2Zr", "spin": "singlet", "starts_relaxed": {"by the learned potential": 24, "by DFT, until clearly higher": 3}, "in_PBE0-D3(BJ)": {"bonds_to_the_centre": [{"ligand": "Cl", "count": 2, "distances_Å": {"Zr–Cl": 2.321}, "bond_order": 1.06, "relaxed_force_constant_N_per_m": 235, "ligand's_intrinsic_charge_e": -0.32}, {"ligand": "Cl", "count": 1, "distances_Å": {"Zr–Cl": 2.333}, "bond_order": 1.03, "relaxed_force_constant_N_per_m": 234, "ligand's_intrinsic_charge_e": -0.34}, {"ligand": "O2CH", "count": 1, "binds": "by 2 of its 2 possible donor atoms", "distances_Å": {"Zr–O": [2.172, 2.229]}, "sum_of_those_bonds'_orders": 0.85, "ligand's_intrinsic_charge_e": -0.44}], "angles_degrees": {"Cl–Zr–Cl": [103, 113], "Cl–Zr–O": [88, 94, 120, 121, 147], "O–Zr–O": [59]}, "centre's_charge_e": {"intrinsic": 1.41, "Bader": 2.48}, "dipole_moment_D": 2.96, "highest_filled_level_eV": -9.28, "orbital_gap_eV": 6.61, "zero_point_energy_kJ_per_mol": 72.2, "entropy_at_298_K_J_per_mol_K": 418, "strongest_harmonic_infrared_bands_[cm⁻¹,km/mol]": [[399, 127], [410, 100], [428, 143], [1426, 161], [1599, 205]], "atoms_Å": "Zr 0.000 0.000 0.000; Cl 0.547 -2.059 -0.920; Cl -0.820 1.505 -1.565; Cl 2.072 0.899 0.584; O -0.580 0.164 2.086; C -1.727 -0.324 1.853; O -2.019 -0.656 0.680; H -2.445 -0.449 2.671"}}, {"species": "ZrCl3", "name": "zirconium trichloride", "formula": "Cl3Zr", "spin": "doublet", "⟨S²⟩_in_ωB97M-V": 0.751, "starts_relaxed": {"by the learned potential": 16, "by DFT, until clearly higher": 5}, "in_PBE0-D3(BJ)": {"bonds_to_the_centre": [{"ligand": "Cl", "count": 3, "distances_Å": {"Zr–Cl": 2.327}, "bond_order": 1.03, "relaxed_force_constant_N_per_m": 235, "ligand's_intrinsic_charge_e": -0.36}], "angles_degrees": {"Cl–Zr–Cl": [120]}, "centre's_charge_e": {"intrinsic": 1.07, "Bader": 1.92}, "centre's_intrinsic_spin_population": 1.05, "dipole_moment_D": 0.0, "highest_filled_level_eV": -6.25, "orbital_gap_eV": 3.61, "zero_point_energy_kJ_per_mol": 8.6, "entropy_at_298_K_J_per_mol_K": 342, "strongest_harmonic_infrared_bands_[cm⁻¹,km/mol]": [[423, 245]], "atoms_Å": "Zr 0.000 0.000 0.000; Cl 0.529 -2.262 0.126; Cl -2.108 0.664 -0.728; Cl 1.581 1.598 0.600"}}, {"species": "O2CH", "name": "the neutral radical of the formato ligand", "formula": "CHO2", "smiles": "[O]C=O", "spin": "doublet", "⟨S²⟩_in_ωB97M-V": 0.756}], "notes_on_the_results": {"doubts": ["CCSD(T) is unsure for O2CH, whose T1 diagnostic is 0.050.", "The DFT code warned of O2CH in CCSD(T) (other roots, reference not lowest), so that method's value is less sure."]}, "run_times": ["search over shapes, conformers and spins, with the learned potential OrbMol-v2, 3 runs (4 to 8 atoms): 10 to 32 s each on 4 vCPUs (AMD EPYC).", "PBE0-D3(BJ) relaxations and vibrations, in the DFT code, 3 runs (4 to 8 atoms): 54 to 460 s each on 4 vCPUs (AMD EPYC).", "single points in four functionals, with PBE0's charges and bond orders, in the DFT code, 3 runs (4 to 8 atoms): 21 to 128 s each on 4 vCPUs (AMD EPYC).", "PBE0 single points without and with spin–orbit coupling, in the DFT code, 3 runs (4 to 8 atoms): 18 to 27 s each on 4 vCPUs (AMD EPYC).", "CCSD(T) in a triple-zeta basis, and MP2 in a quadruple-zeta one, in the DFT code (8 atoms): 78 s on 16 vCPUs (AMD EPYC).", "CCSD(T) in a triple-zeta basis, and MP2 in a quadruple-zeta one, in the DFT code (4 atoms): 82 s on 8 vCPUs (AMD EPYC).", "CCSD(T) in a triple-zeta basis, and MP2 in a quadruple-zeta one, in the DFT code, 2 runs (4 atoms): 28 to 47 s each on 4 vCPUs (AMD EPYC, Intel Xeon).", "PBE0-D3(BJ) single points of the two unrelaxed fragments, in the DFT code (4 atoms): 17 s on 4 vCPUs (AMD EPYC)."]}